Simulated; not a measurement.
{"formula": "Ta2Fe3Sn", "space_group": "P6_3/mmc", "property": "magnetic moments under pressure", "method": {"name": "r²SCAN, from cells of slightly less and more volume with the shape and atoms relaxed, at 0 K", "program": "dft", "known_error": "In our tests of r²SCAN on three strongly magnetic metals, the net moment's fall with pressure was within 12% of the measured one in two of them, but three times too small in YFe₂, and in 29 crystals whose d ln m/d ln V was 1 or more, another meta-GGA found no magnetic order in half, and typically differed by a factor of two in the rest."}, "notes": ["The values leave out spin–orbit coupling.", "The remaining notes are on the crystal's structure and ground state.", "r²SCAN puts the magnetic metals Cr, Fe and Co too low in energy beside many of their compounds, so one that has been made can seem unstable, most of all where that element is among its competing phases. r²SCAN puts grey tin, the reference for Sn, about 0.1 eV per atom too far below white tin, the metal (against the real difference in Mehl et al., arXiv:2010.07168). So a metal's formation energy can be about 0.1 eV too high for each Sn atom, as our fit to measured intermetallics also finds, with a wide scatter. That changes its energy above the hull only where elemental Sn is a competing phase.", "r²SCAN can give a metal moments that are too large, or that the real one lacks, and can choose the wrong order."], "structure": {"cell": {"a": 4.963, "c": 8.401}, "sites": [["Ta", "4f", "1/3", "2/3", 0.0675], ["Fe", "6h", 0.8237, 0.6474, 0.25], ["Sn", "2a", 0, 0, 0]], "relaxed_in": "r²SCAN", "starting_structure": "a guess, made by putting other elements into a structure that a learned potential had relaxed, and scaling its cell"}, "values": {"log_moment_slope_with_log_volume": 1.63, "hydrostatic_bulk_modulus_GPa": 168}, "ground_state": {"method": "r²SCAN", "program": "dft", "energy_above_hull_meV_per_atom": 49, "magnetic_order": "antiferromagnetic"}, "notes_on_the_results": {"notes": ["With 2% less and more volume (steps of 0.02 in ln V), and the shape and atoms relaxed, in the same magnetic order, the pressure changes by +3.53 and −3.19 GPa, which is a bulk modulus of 168 GPa. Each 1% of volume changes a by 0.32% and c by 0.35%.", "The integral of the spin density's size, which is 1.46 μB per atom, changes by −3.28% when squeezed and by +3.23% when stretched, so d ln m/d ln V is 1.63."]}, "run_times": {"this_property": ["r²SCAN relaxation in a fixed cell, 7 runs (12 atoms, 600 k-points, spin-polarised): from 17 s (1 step) to 66 s (4 steps) on 16 vCPUs, summing to 4.3 min."]}}